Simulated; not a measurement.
{"formula": "Sr2GaAl7", "space_group": "P-4m2", "property": "plasma frequency and Fermi velocity", "method": {"name": "r²SCAN", "program": "The DFT code and BoltzTraP2 26.3.1", "known_error": "In our tests on 28 metals, its plasma frequencies missed the measured ones by 13% in the median and were mostly too high, most of all in the magnets Fe and FeSn, at 1.7 and 2.6 times the measured."}, "notes": ["BoltzTraP2 interpolated the bands from 10800 irreducible k-points. The sums over the Fermi surface are at 300 K, without spin–orbit coupling. The plasma frequency is Drude's, unscreened. All electrons are taken to have one mean free path λ, which isn't calculated. Correlations that make electrons heavier are left out."], "structure": {"cell": {"a": 4.457, "c": 11.13}, "sites": [["Sr", "2g", 0, 0.5, 0.247], ["Ga", "1a", 0, 0, 0], ["Al", "1b", 0.5, 0.5, 0], ["Al", "1c", 0.5, 0.5, 0.5], ["Al", "1d", 0, 0, 0.5], ["Al", "2g", 0, 0.5, 0.6346], ["Al", "2g", 0, 0.5, 0.8697]], "relaxed_in": "r²SCAN", "starting_structure": "a calculated one from the Alexandria database"}, "values": {"plasma_frequency_eV": 4.12, "rms_fermi_velocity_1e5_m_per_s": 8.29, "resistivity_times_mean_free_path_1e-16_ohm_m2": 26.0, "lowest_plasma_frequency_eV": 2.07, "highest_plasma_frequency_eV": 4.82, "resistivity_times_mean_free_path_along_best_axis_1e-16_ohm_m2": 19.5, "resistivity_times_mean_free_path_along_worst_axis_1e-16_ohm_m2": 77.6}, "ground_state": {"method": "r²SCAN", "program": "dft", "energy_above_hull_meV_per_atom": 23, "magnetic_order": "none"}, "notes_on_the_results": {"notes": ["The plasma frequency is 4.82 eV in the ab plane and 2.07 along c, with a root mean square of 4.12. On their own k-mesh, these sums have 0.21 states per eV and atom at the Fermi level.", "The resistivity times λ is 19.5 × 10⁻¹⁶ Ω m² in the ab plane and 77.6 along c, with a harmonic mean of 26.0."]}, "run_times": {"this_property": ["r²SCAN single point with band energies (10 atoms, 196 k-points, bands at 50 k-points): 20 s on 4 vCPUs (AMD EPYC).", "r²SCAN single point with band energies, 17 runs (10 atoms, 196 k-points): from 7 s (bands at 105 k-points) to 47 s (bands at 2,160 k-points) on 16 vCPUs (AMD EPYC), summing to 7.0 min.", "BoltzTraP2, band interpolation and Boltzmann transport, 5 runs (10 atoms, 5 bands): from 3 s (50 irreducible k-points) to 19 s (1,518 irreducible k-points) on 4 vCPUs (AMD EPYC), summing to 41 s.", "BoltzTraP2, band interpolation and Boltzmann transport, 2 runs (10 atoms, 5 bands): 70 s (3,927 irreducible k-points) and 10 min (10,800 irreducible k-points) on 32 vCPUs.", "Together these used 8.0 vCPU-hours."]}}